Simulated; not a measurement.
{"formula": "Co2NbGa", "space_group": "Fm-3m", "property": "magnetic ground state among collinear orders", "method": {"name": "r²SCAN", "program": "dft", "known_error": "On metals of V to Ni other than oxides and halides in our tests, it told rightly whether a magnet has a net moment or is an antiferromagnet in 82 of 96, made strong magnets' net moments 14% too large on average, and gave moments to 13 of 22 that have no magnetic order."}, "notes": ["The moments are spins alone, and a site's is that within a sphere whose radius is about 0.4 of its atom's shortest bond.", "The polarisation is averaged over about 0.1 eV.", "r²SCAN can give a metal moments that are too large, or that the real one lacks, and can choose the wrong order."], "caution": "Some of these results are doubtful; see the notes after them.", "values": {"magnetic_order": "ferromagnetic", "kind_of_order_is_decided_in_this_method": true, "net_moment_μB_per_formula_unit": 2.0, "magnetisation_T": 0.45, "site_moments_μB": {"Co": 1.18, "Nb": -0.11}, "spin_polarisation_at_fermi_level_percent": 100, "whole_band_gap_of_the_insulating_spin_eV": 0.85, "list_of_orders": [{"order": "parallel spins", "energy_meV_per_magnetic_atom": 0}, {"order": "spins opposed in 1/6 of the Co–Co pairs at 2.96 Å", "energy_meV_per_magnetic_atom": 55}, {"order": "spins opposed in 1/3 of the Co–Co pairs at 2.96 Å", "energy_meV_per_magnetic_atom": 124}, {"order": "spins opposed in half of the Co–Co pairs at 2.96 Å", "energy_meV_per_magnetic_atom": 126}, {"order": "spins opposed in all of the Co–Co pairs at 2.96 Å", "energy_meV_per_magnetic_atom": 328}]}, "measured": ["Measured: saturation moment per atom 0.3475 μB.", "Measured: saturation moment per atom 0.347 μB (at 4.2 or 5 K).", "Measured: saturation moment per atom 0.4525 μB (5 K, SQUID magnetometry).", "Measured: saturation moment per atom 0.4475 μB (10 K, magnetization)."], "structure": {"cell": {"a": 5.924}, "sites": [["Co", "8c", 0.25, 0.25, 0.25], ["Nb", "4a", 0, 0, 0], ["Ga", "4b", 0.5, 0.5, 0.5]], "relaxed_in": "r²SCAN", "starting_structure": "a measured one from the Crystallography Open Database"}, "ground_state": {"method": "r²SCAN", "program": "dft", "energy_above_hull_meV_per_atom": 0}, "notes_on_the_results": {"notes": ["By their coarse meshes of k-points, the list's energies can be several meV off.", "This is the lowest state found from eight collinear starts. The list's distances and energies, per Co, are from rougher runs with fewer k-points, on the structure relaxed from parallel spins. With the two compared states relaxed and with the full k-points, the best other state of short period lies 121 meV per Co higher. An order that turns over less often, as with two layers up and two down, lies closer to parallel spins, at +52 meV per Co with the full k-points, but isn't counted as the best other state. The list leaves out further states, from +156 up.", "It is a half-metal, with its gap in the minority spin."]}}